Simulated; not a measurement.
{"formula": "BaTb2ZnO5", "space_group": "Pnma", "property": "large polarons", "method": {"name": "r²SCAN, by Fröhlich's model and Feynman's solution of it, from the band masses, the Born charges and the vibrations at Γ", "program": "our DFT code", "known_error": "In our tests on six simple semiconductors and halides, the electrons' coupling lay within 20% of the value that follows from measurements in five (listed by Devreese, arXiv:cond-mat/0004497) and was half of it in CuCl (whose measured phonon we took from memory), and holes, edges of d or f bands and compounds of Pb, Bi or Po weren't tested; none of those tests used our PAW files with 4f in the core."}, "notes": ["With 4f held in the core, the band edges are those of the other electrons, and the real crystal may have a 4f level between them.", "Masses are in electron masses, at the polar phonons' energy from each band edge, and α is the Fröhlich coupling. The model leaves out short-range forces, which can trap a carrier whatever its α.", "The remaining notes are on the crystal's structure and ground state.", "Tb is calculated as trivalent, with its 4f electrons held in the core, so their moment and levels are left out. Its PAW file is pslibrary's, regenerated with an added f projector that was set by agreement with VASP.", "Tb's filled 4f level can really lie above the anions' bands, and narrow the gap greatly.", "The gap in r²SCAN is usually too narrow, unless a real 4f level lies inside it."], "values": {"electron_frohlich_coupling": 2.7, "electron_polaron_binding_meV": 163, "electron_polaron_mass_m_e": 1.8, "hole_frohlich_coupling": 3.26, "hole_polaron_binding_meV": 198, "hole_polaron_mass_m_e": 2.7, "mean_longitudinal_polar_phonon_meV": 58}, "structure": {"cell": {"a": 12.373, "b": 5.727, "c": 7.092}, "sites": [["Ba", "4c", 0.1, 0.25, 0.0768], ["Tb", "4c", 0.2077, 0.25, 0.6197], ["Tb", "4c", 0.4254, 0.25, 0.9], ["Zn", "4c", 0.3495, 0.25, 0.309], ["O", "4c", 0.3997, 0.25, 0.5727], ["O", "8d", 0.0657, 0.5037, 0.6665], ["O", "8d", 0.2248, 0.0022, 0.3572]], "relaxed_in": "r²SCAN", "starting_structure": "a measured one from the Crystallography Open Database"}, "ground_state": {"method": "r²SCAN", "program": "our DFT code", "energy_above_hull_meV_per_atom": 0, "magnetic_order_without_4f_moments": "none"}, "notes_on_the_results": {"notes": ["ε∞ is 4.25 and ε₀ is 19.5, and 1/ε∞ − 1/ε₀, as a mean over directions, is 0.184. The longitudinal polar modes that screen most lie between 40 and 73 meV.", "Electrons, at Γ: the conductivity mass is 1.0, and α uses ⟨√m⟩² = 0.89. Summed over the polar modes, α is 2.70, and with a mean phonon of 58 meV the length √(ħ/2mω) is 8.6 Å. The polaron is bound by 163 meV, and its mass is 1.8.", "Holes, at Γ: the conductivity mass is 1.0, and α uses ⟨√m⟩² = 1.3. Summed over the polar modes, α is 3.26, and with a mean phonon of 58 meV the length √(ħ/2mω) is 7.2 Å. The polaron is bound by 198 meV, and its mass is 2.7. With the band's anisotropy, the coupling adds to the polaron's mass, to first order, as α = 4.22 would in a round band. By direction and band, the masses run from about 0.58 to 10 or more, so one mass stands for them only roughly.", "Each band within 0.12 eV of an edge is calculated out to 0.4 Å⁻¹ from it, and interpolated smoothly between the calculated directions. The conductivity mass is from the carriers' mean squared speed in those bands, by Boltzmann's weights. Their kT is set to two fifths of the phonons' energy, so that a parabolic band's current would be carried at that energy.", "For the coupling and the range of masses, a band is taken as a parabola in each direction, which understates α and the polaron's mass where it flattens further out. Where it doesn't reach the phonons' energy, the parabola is fitted where it comes nearest to that, and is rough. In the coupling, a split-off band counts by its Boltzmann factor at 300 K, or is left out if it's over 0.04 eV away and flat in some direction. A polaron's mass is the conductivity mass times the factor that Feynman's whole solution gives for the ellipsoid that best fits its band."]}, "run_times": {"this_property": ["Our DFT code, r²SCAN DFPT Γ-point phonons, permittivity and Born charges with their ground state (36 atoms, 16 k-points, 72-point k-mesh for the field's response in a reduced basis): 30 min on 16 vCPUs (Intel Xeon).", "Our DFT code, r²SCAN single point with band energies (36 atoms, 16 k-points, bands at 56 k-points): 39 s on 16 vCPUs (Intel Xeon).", "Our DFT code, r²SCAN single point with band energies (36 atoms, 16 k-points, bands at 169 k-points): 2.5 min on 16 vCPUs (Intel Xeon).", "Together these used 8.8 vCPU-hours."]}}